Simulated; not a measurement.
{"material": "Cmcm Hf₃AlN(001) on P6₃/mmc Tl(10-11)", "family": "joints between two conductors", "design": {"substrate": "Tl", "film": "Hf3AlN", "fit": 1}, "method": "One abrupt interface between two stoichiometric slabs in vacuum, at 0 K, with the film strained to the substrate. Indices are on the axes of each space group's standard setting. Each crystal was relaxed beforehand in r²SCAN+rVV10 in VASP. The learned potential PET-MAD ranked its faces and endings, and with D3 chose the arrangement, and but for magnetic metals and some other magnets set the film's thinning and inner displacements and each slab's far face, which DFT holds as they are. r²SCAN+rVV10 in our DFT code (PAW, 480 eV, dipole correction) relaxed up to 6 Å on each side of the interface, and the same atoms of each slab alone, for up to three pairs of endings. The values are those of the pair with the highest work of separation less the cost of its two cuts, which is the potential's less what the bare slabs gain in DFT.", "check_against_measurements": {"summary": "The works were compared with published values for 30 pairs. The 6 pairs of solid elements, whose values rest on estimated surface energies, were 0.27 J/m² off (root mean square), but the 24 of a metal on a carbide, nitride or boride, mostly measured as liquid drops and then raised by 28% (the median by which the solid metals' calculated surface energies exceed their liquids' measured surface tensions), were 1.3 J/m² too high on average, and their differences hardly beat predicting none (1.15 against 1.26 J/m²). The work functions of 41 faces, nearly all of elements, were 0.31 eV off, and 0.11 eV too low on average. Works between other compounds, and the distance, are unchecked. About a fifth of the library was added after this comparison: most of its magnets, ordered alloys and semimetals, every crystal of over 24 atoms, and those with Pr, Nd or a noble gas.", "properties": {"work of separation": {"bar": "missed, with an error in a change of 1.18 J/m², against a bar of 0.45 and 1.44 for predicting no change", "least_change_taken_as_resolved": "1.45 J/m²"}, "contact potential": {"bar": "missed, with an error in a change of 0.41 eV, against a bar of 0.30 and 0.82 for predicting no change", "least_change_taken_as_resolved": "0.45 eV"}}}, "warnings": ["Nothing tests how far the two crystals would react in time, or whether this interface could be grown. Other faces, endings or oxygen contents can give very different values."], "caution": "Some of these results are doubtful; see the notes after them.", "substrate": {"formula": "Tl", "space_group": "P6_3/mmc", "lattice_lengths_A": [3.499, 3.499, 5.533], "face": "(10-11)", "cells_in_the_ending": 1, "outer_planes_before_relaxing": "Tl, Tl at 0.4 Å, Tl at 2.7 Å", "bare_work_function_eV": 3.6}, "film": {"formula": "Hf3AlN", "space_group": "Cmcm", "lattice_lengths_A": [3.295, 11.325, 8.834], "face": "(001)", "cells_in_the_ending": 1, "outer_planes_before_relaxing": "HfAl, Hf at 1.8 Å, N at 2.2 Å, Hf at 2.6 Å", "on_the_relaxed_bare_face": "each element's outermost atom lies at a depth of 0.0 Å for Al, 0.2 Å for Hf and 2.4 Å for N", "note": "The lattice lengths are the unstrained crystal's, and the bare levels the strained film's.", "bare_work_function_eV": 3.99}, "fit": "6 cells of Hf₃AlN(001) on 5 of Tl(10-11), with [100] along [2-1-1-3], in 110.4 Å² and 140 atoms; the film is strained by +0.0% and −1.4% in the plane and +1.0% along its normal", "values": {"work_of_separation_J_per_m2": 1.78, "shortest_distance_across_A": 2.78, "contact_potential_eV": 0.39}, "standard_errors": {"work_of_separation_J_per_m2": 0.02, "contact_potential_eV": 0.15, "shortest_distance_across_A": 0.1}, "definitions": {"work_of_separation_J_per_m2": "The energy to part the interface into two relaxed slabs, with the film still strained.", "shortest_distance_across_A": "The shortest distance between an atom of the substrate and one of the film.", "contact_potential_eV": "The film's work function less the substrate's, on the bare faces that join.", "standard_errors": "Rough allowances for tied endings, a field in a slab, charge in r²SCAN's bands or a semimetal's gap on the k-mesh. They aren't statistical, and leave out the method's own error."}, "search": ["the learned potential PET-MAD, with D3's dispersion, relaxed 32 placings of 2 pairs of endings, and has a work of separation of 1.79 J/m² for this one", "Tl ends, before relaxing and in one cell of its face, in Tl, Tl at 0.4 Å, Tl at 2.7 Å", "Hf₃AlN ends, before relaxing and in one cell of its face, in HfAl, Hf at 1.8 Å, N at 2.2 Å, Hf at 2.6 Å"], "other_endings": ["in the same DFT with Hf₃AlN ending in Hf, N at 0.4 Å, Hf at 0.7 Å, HfAl at 2.6 Å, which ranks 0.04 J/m² behind: contact potential +0.10 eV and work of separation 1.74 J/m², with a bare work function of 3.70 eV for Hf₃AlN and Hf–Tl nearest across (its joined cell's furthest atom, of Tl, moved 0.94 Å; less sure, for a slab that may have changed form)", "another pair of endings ties with the first, in this ranking or in the potential's alone, so its values could have come first"], "bonding": "shortest distance across 2.78 Å (Al–Tl, the film's atom first); contacts within 1.17 times their covalent radii and 0.7 Å of both atoms' shortest: Al–Tl 11.8 per nm² at 2.78–3.10 Å, Hf–Tl 15.4 per nm² at 3.02–3.57 Å", "structure": {"cell_A": [[1.749, 6.308, 0.0], [-15.745, 6.308, 0.0], [0.0, 0.0, 38.4]], "symbols": "Tl Tl Tl Tl Tl Tl Tl Tl Tl Tl Tl Tl Tl Tl Tl Tl Tl Tl Tl Tl Tl Tl Tl Tl Tl Tl Tl Tl Tl Tl Tl Tl Tl Tl Tl Tl Tl Tl Tl Tl Tl Tl Tl Tl Tl Tl Tl Tl Tl Tl Hf N Hf Hf Al Hf N Hf Hf Al Hf N Hf Hf Al Hf N Hf Hf Al Hf N Hf Hf Al Hf N Hf Hf Al Hf N Hf Hf Al Hf N Hf Hf Al Hf N Hf Hf Al Hf N Hf Hf Al Hf N Hf Hf Al Hf N Hf Hf Al Hf N Hf Hf Al Hf N Hf Hf Al Hf N Hf Hf Al Hf N Hf Hf Al Hf N Hf Hf Al Hf N Hf Hf Al", "substrate_atoms": 50, "positions_from_the_learned_potential_A": [[-12.23, 7.66, 6.87], [-12.23, 10.97, 7.25], [-10.48, 9.03, 9.56], [-12.25, 6.11, 9.95], [-12.25, 10.43, 12.16], [-10.5, 7.52, 12.6], [-12.3, 5.81, 14.95], [-12.09, 9.11, 15.22], [-10.48, 7.27, 17.45], [-9.76, 10.5, 17.54], [-8.73, 7.66, 6.87], [-10.48, 4.66, 7.25], [-6.98, 9.03, 9.56], [-8.75, 6.11, 9.95], [-8.75, 10.43, 12.16], [-7.0, 7.52, 12.6], [-8.7, 5.42, 15.01], [-8.62, 8.81, 15.14], [-7.31, 6.6, 17.82], [-8.43, 3.45, 18.12], [-5.23, 7.66, 6.87], [-6.99, 4.66, 7.25], [-5.23, 2.72, 9.56], [-5.25, 6.11, 9.95], [-7.0, 4.13, 12.16], [-3.5, 7.52, 12.6], [-5.23, 5.47, 14.81], [-5.21, 8.71, 15.44], [-3.2, 6.91, 17.57], [-5.17, 4.09, 17.58], [0.02, 1.35, 6.87], [0.01, 4.66, 7.25], [-13.98, 9.03, 9.56], [-14.0, 12.41, 9.95], [0.0, 4.13, 12.16], [-14.0, 7.52, 12.6], [-14.04, 11.85, 14.78], [0.23, 2.5, 15.77], [-13.87, 6.7, 17.85], [-13.01, 9.86, 18.09], [-1.73, 7.66, 6.87], [-3.49, 4.66, 7.25], [-1.74, 2.72, 9.56], [-1.75, 6.11, 9.95], [-3.5, 4.13, 12.16], [-1.75, 1.21, 12.6], [-1.83, 5.17, 15.0], [-3.38, 2.22, 15.28], [0.16, 6.09, 17.53], [-2.11, 3.32, 18.08], [-9.51, 10.53, 31.53], [-14.41, 8.56, 31.37], [-12.55, 9.73, 30.94], [-8.94, 8.68, 29.03], [-10.78, 10.92, 29.05], [-12.52, 9.72, 27.15], [-14.36, 8.55, 26.81], [-9.49, 10.53, 26.46], [-13.05, 11.57, 24.59], [-11.24, 9.33, 24.58], [-9.49, 10.53, 22.67], [-14.37, 8.55, 22.38], [-12.52, 9.71, 22.03], [-8.94, 8.67, 20.16], [-10.82, 10.98, 20.13], [-0.47, 1.07, 31.53], [-3.62, 5.41, 31.37], [-1.76, 6.57, 30.94], [-13.9, 11.83, 29.03], [-1.74, 1.46, 29.05], [-1.73, 6.57, 27.15], [-3.57, 5.39, 26.81], [-0.45, 1.07, 26.46], [-4.02, 2.12, 24.59], [-0.46, 6.18, 24.61], [-0.46, 1.07, 22.71], [-3.58, 5.39, 22.39], [-1.74, 6.57, 22.11], [-13.87, 11.85, 20.24], [-1.84, 1.33, 20.11], [-10.38, 7.38, 31.53], [-13.54, 11.72, 31.37], [-13.42, 6.57, 30.94], [-9.82, 5.52, 29.03], [-11.65, 7.77, 29.05], [-13.39, 6.57, 27.15], [-13.48, 11.7, 26.81], [-10.36, 7.37, 26.46], [-13.93, 8.42, 24.59], [-12.11, 6.18, 24.58], [-10.38, 7.38, 22.65], [-13.49, 11.7, 22.4], [-13.4, 6.58, 22.06], [-9.78, 5.52, 20.15], [-11.73, 7.75, 20.08], [-5.43, 4.22, 31.53], [-8.58, 8.56, 31.37], [-8.46, 3.42, 30.94], [-4.86, 2.37, 29.03], [-6.69, 4.61, 29.05], [-8.44, 3.41, 27.15], [-8.53, 8.55, 26.81], [-5.4, 4.22, 26.46], [-8.99, 5.27, 24.58], [-7.17, 3.03, 24.58], [-5.4, 4.22, 22.69], [-8.54, 8.55, 22.35], [-8.42, 3.41, 22.01], [-4.84, 2.36, 20.21], [-6.68, 4.66, 20.14], [0.41, 4.22, 31.53], [-4.5, 2.25, 31.37], [-2.63, 3.42, 30.94], [-14.78, 8.68, 29.03], [-0.86, 4.61, 29.05], [-2.6, 3.41, 27.15], [-4.44, 2.24, 26.81], [0.43, 4.22, 26.46], [-3.15, 5.26, 24.59], [-1.34, 3.03, 24.59], [0.42, 4.22, 22.71], [-4.45, 2.24, 22.38], [-2.58, 3.4, 22.01], [-14.87, 8.69, 20.22], [-0.86, 4.78, 20.13], [-4.55, 7.38, 31.53], [-9.46, 5.41, 31.37], [-7.59, 6.57, 30.94], [-3.99, 5.52, 29.03], [-5.82, 7.77, 29.05], [-7.56, 6.57, 27.15], [-9.4, 5.39, 26.81], [-4.53, 7.37, 26.46], [-8.12, 8.43, 24.58], [-6.3, 6.18, 24.59], [-4.54, 7.38, 22.7], [-9.41, 5.39, 22.35], [-7.56, 6.57, 22.04], [-3.94, 5.51, 20.2], [-5.81, 7.73, 20.1]], "relaxed_positions_A": [[-12.23, 7.66, 6.87], [-12.23, 10.97, 7.25], [-10.48, 9.03, 9.56], [-12.25, 6.11, 9.95], [-12.25, 10.43, 12.16], [-10.5, 7.52, 12.6], [-12.3, 5.8, 14.92], [-12.12, 9.1, 15.21], [-10.49, 7.31, 17.46], [-9.71, 10.55, 17.52], [-8.73, 7.66, 6.87], [-10.48, 4.66, 7.25], [-6.98, 9.03, 9.56], [-8.75, 6.11, 9.95], [-8.75, 10.43, 12.16], [-7.0, 7.52, 12.6], [-8.77, 5.43, 14.85], [-8.6, 8.78, 15.16], [-7.35, 6.56, 17.71], [-8.4, 3.39, 18.22], [-5.23, 7.66, 6.87], [-6.99, 4.66, 7.25], [-5.23, 2.72, 9.56], [-5.25, 6.11, 9.95], [-7.0, 4.13, 12.16], [-3.5, 7.52, 12.6], [-5.24, 5.64, 14.85], [-5.21, 8.95, 15.37], [-3.47, 7.01, 17.48], [-5.12, 4.11, 17.56], [0.02, 1.35, 6.87], [0.01, 4.66, 7.25], [-13.98, 9.03, 9.56], [-14.0, 12.41, 9.95], [0.0, 4.13, 12.16], [-14.0, 7.52, 12.6], [-14.04, 11.91, 14.77], [0.21, 2.58, 15.7], [-13.91, 6.72, 17.8], [-12.89, 9.82, 18.18], [-1.73, 7.66, 6.87], [-3.49, 4.66, 7.25], [-1.74, 2.72, 9.56], [-1.75, 6.11, 9.95], [-3.5, 4.13, 12.16], [-1.75, 1.21, 12.6], [-1.84, 5.23, 14.93], [-3.39, 2.28, 15.28], [0.09, 6.12, 17.52], [-2.09, 3.31, 18.13], [-9.52, 10.53, 31.5], [-14.43, 8.56, 31.34], [-12.56, 9.73, 30.91], [-8.96, 8.68, 29.01], [-10.79, 10.92, 29.02], [-12.53, 9.72, 27.12], [-14.37, 8.55, 26.79], [-9.5, 10.53, 26.44], [-13.05, 11.56, 24.57], [-11.25, 9.33, 24.54], [-9.48, 10.52, 22.64], [-14.38, 8.56, 22.35], [-12.51, 9.7, 21.97], [-8.96, 8.64, 20.12], [-10.79, 11.01, 20.11], [-0.49, 1.07, 31.5], [-3.64, 5.41, 31.34], [-1.78, 6.57, 30.91], [-13.92, 11.83, 29.01], [-1.75, 1.46, 29.02], [-1.75, 6.57, 27.12], [-3.59, 5.39, 26.79], [-0.46, 1.07, 26.44], [-4.01, 2.11, 24.57], [-0.46, 6.18, 24.58], [-0.46, 1.07, 22.69], [-3.58, 5.38, 22.36], [-1.74, 6.57, 22.07], [-13.85, 11.85, 20.19], [-1.84, 1.3, 20.1], [-10.4, 7.38, 31.5], [-13.55, 11.72, 31.34], [-13.44, 6.57, 30.91], [-9.83, 5.52, 29.01], [-11.67, 7.77, 29.02], [-13.41, 6.57, 27.12], [-13.5, 11.7, 26.79], [-10.38, 7.38, 26.44], [-13.92, 8.41, 24.57], [-12.12, 6.17, 24.55], [-10.38, 7.37, 22.64], [-13.5, 11.7, 22.37], [-13.4, 6.57, 22.03], [-9.76, 5.53, 20.12], [-11.74, 7.69, 20.07], [-5.44, 4.23, 31.5], [-8.6, 8.56, 31.34], [-8.48, 3.42, 30.91], [-4.88, 2.37, 29.01], [-6.71, 4.62, 29.02], [-8.45, 3.42, 27.12], [-8.54, 8.55, 26.79], [-5.42, 4.22, 26.44], [-8.98, 5.26, 24.55], [-7.18, 3.03, 24.55], [-5.39, 4.21, 22.67], [-8.54, 8.55, 22.32], [-8.41, 3.39, 21.93], [-4.84, 2.33, 20.16], [-6.63, 4.71, 20.1], [0.39, 4.23, 31.5], [-4.52, 2.26, 31.34], [-2.65, 3.42, 30.91], [-14.79, 8.68, 29.01], [-0.88, 4.62, 29.02], [-2.62, 3.42, 27.12], [-4.46, 2.24, 26.79], [0.41, 4.22, 26.44], [-3.14, 5.26, 24.57], [-1.35, 3.03, 24.56], [0.42, 4.22, 22.69], [-4.45, 2.25, 22.35], [-2.57, 3.39, 21.96], [-14.88, 8.67, 20.18], [-0.83, 4.78, 20.12], [-4.57, 7.38, 31.5], [-9.47, 5.41, 31.34], [-7.61, 6.57, 30.91], [-4.0, 5.52, 29.01], [-5.83, 7.77, 29.02], [-7.58, 6.57, 27.12], [-9.42, 5.39, 26.79], [-4.54, 7.38, 26.44], [-8.1, 8.41, 24.55], [-6.3, 6.18, 24.56], [-4.54, 7.37, 22.68], [-9.41, 5.38, 22.32], [-7.57, 6.57, 22.02], [-3.88, 5.51, 20.15], [-5.81, 7.63, 20.07]], "largest_force_eV_per_A": 0.039}, "notes_on_the_results": {"warnings": ["The joined cell has rearranged, moving an atom of Tl in Tl by 1.3 Å, and another search could end elsewhere."]}, "run_times": ["structure search with the learned potential PET-MAD and D3 (140 atoms): 193 s on 16 vCPUs (AMD EPYC).", "r²SCAN+rVV10 relaxation of a slab in our DFT code, 5 runs (50 to 140 atoms): 106 to 1,054 s each on 16 vCPUs (AMD EPYC, Intel Xeon).", "r²SCAN+rVV10 single point of a slab in our DFT code, 5 runs (50 to 140 atoms): 64 to 521 s each on 16 vCPUs (AMD EPYC, Intel Xeon)."]}